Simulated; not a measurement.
{"series": "Hyperfine couplings: pairs of H in oxygen vacancies in amorphous In–Ga–Zn oxide (In:Ga:Zn = 1:2:1)", "what_changes": "the site", "about": "These values are gathered from the members' own records, and the series may have further members that aren't given here. A pair of members is compared in the methods that have both. The methods disagree on it if two put it in opposite orders, each by more than any stated margin, and it's otherwise too close to tell if one is within that margin. Signs are counted likewise. A percentage is null where the mean size is within the margin. Agreement between methods doesn't show that they're right.", "quantities": [{"quantity": "the standard deviation of the whole ESR pattern at charge +1 (with one electron trapped on metals), in mT", "methods_and_checks": ["Plane-wave PAW DFT in VASP 6.6.1, with the potentials In_d, Ga_d_GW, Zn, O and H, at 450 eV, in a periodic amorphous cell of about 72 metal atoms, made self-consistent at the one k-point (¼, ¼, ¼). Each run begins with a rough one in PBEsol, which in a charged cell gives a BRMIX warning, as it starts from neutral atoms. Every run is a single point at a structure that r²SCAN relaxed in our DFT code, in a cell that a learned potential had quenched. A defect's structure is a minimum from a search about one site. It needn't be the lowest there, nor its charge the stable one. The cell has one defect for about 100 O, and a uniform background cancels any charge. Its O are matched to the perfect film's by the least movement, which also names any vacant site, and a distance from the defect is from the nearest of that site and its H. r²SCAN and LAK are meta-GGAs, and HSE06 is a screened hybrid. A hyperfine coupling, as ESR or ENDOR sees it, is between the cell's one unpaired electron and a nucleus, with the atoms at rest, scalar relativity and no spin–orbit coupling. It has an isotropic (Fermi contact) part and a dipolar one, and its principal values include both. The core's polarisation is included for O, and left out for the metals. The nuclear g-factors are 5.586 for ¹H, −0.758 for ¹⁷O, 1.231 for ¹¹⁵In, 1.344 for ⁶⁹Ga and 0.350 for ⁶⁷Zn, from PySCF's table. An atom's spin is that within its own sphere, so the atoms' spins add up to less than one, and H's small sphere holds only about 37% of a neutral H atom's. The spread is the share of the atoms over which the spin lies, by the participation ratio of their spins' sizes. The pattern's standard deviation is that in field of all the ESR lines together, resolved splittings included, from the couplings of all the cell's In, Ga and H, taken as those isotopes, over all directions, at a g of 2 and in a much greater field. It isn't one line's width, and where one nucleus gives most of it, ESR may see separate lines. In, Ga and Zn count as bonded to O within 2.65, 2.35 and 2.5 Å, and to H within 2.45, 2.2 and 2.25, and H to O within 1.3. Such a form is almost never the stable one, and many sites have none. Of about 2,100, 99% lay over the mean of the two neighbouring charges in HSE06, and a neutral H atom by 1.7 to 3.2 eV. In eight small radicals in r²SCAN, each element's largest principal values were on average within 3% of those of PySCF with all electrons. In another, whose spin lies in a p orbital of O, r²SCAN's isotropic part there was 50% too large, and HSE06's 4%. At a Zn with spin in its d shell, the core's term that is left out can exceed the isotropic coupling. In six defects' cells in r²SCAN, four k-points moved the largest isotropic coupling by at most 3%, though in three the gap closed, so a larger cell, which wasn't tried, might not hold the electron so. LAK's and HSE06's values are at r²SCAN's structure, and would differ at their own. No second code has repeated a film. Against the largest principal values at ten nuclei, of interstitial Zn in ZnSe, H in CaF₂, muonium in MgO and the radicals ZnH, GaO and InO, HSE06's median miss was 5%, with eight within 30%, which passes our bars of 15% and three quarters. r²SCAN's was 5%, and LAK's 6%. But the only Ga and In among them, in GaO and InO, were 46 and 68% too small in HSE06, 30 and 44% in r²SCAN, and 10 and 12% in LAK. We found no measured coupling of a vacancy, or in a film."], "members": [{"member": "cell 5, site 157"}, {"member": "cell 6, site 161", "r²SCAN": 82.4, "LAK": 83.6, "HSE06": 85.0}]}, {"quantity": "¹H's isotropic coupling at an H that isn't a hydroxyl's at charge +1 (with one electron trapped on metals), in MHz", "methods_and_checks": ["Plane-wave PAW DFT in VASP 6.6.1, with the potentials In_d, Ga_d_GW, Zn, O and H, at 450 eV, in a periodic amorphous cell of about 72 metal atoms, made self-consistent at the one k-point (¼, ¼, ¼). Each run begins with a rough one in PBEsol, which in a charged cell gives a BRMIX warning, as it starts from neutral atoms. Every run is a single point at a structure that r²SCAN relaxed in our DFT code, in a cell that a learned potential had quenched. A defect's structure is a minimum from a search about one site. It needn't be the lowest there, nor its charge the stable one. The cell has one defect for about 100 O, and a uniform background cancels any charge. Its O are matched to the perfect film's by the least movement, which also names any vacant site, and a distance from the defect is from the nearest of that site and its H. r²SCAN and LAK are meta-GGAs, and HSE06 is a screened hybrid. A hyperfine coupling, as ESR or ENDOR sees it, is between the cell's one unpaired electron and a nucleus, with the atoms at rest, scalar relativity and no spin–orbit coupling. It has an isotropic (Fermi contact) part and a dipolar one, and its principal values include both. The core's polarisation is included for O, and left out for the metals. The nuclear g-factors are 5.586 for ¹H, −0.758 for ¹⁷O, 1.231 for ¹¹⁵In, 1.344 for ⁶⁹Ga and 0.350 for ⁶⁷Zn, from PySCF's table. An atom's spin is that within its own sphere, so the atoms' spins add up to less than one, and H's small sphere holds only about 37% of a neutral H atom's. The spread is the share of the atoms over which the spin lies, by the participation ratio of their spins' sizes. The pattern's standard deviation is that in field of all the ESR lines together, resolved splittings included, from the couplings of all the cell's In, Ga and H, taken as those isotopes, over all directions, at a g of 2 and in a much greater field. It isn't one line's width, and where one nucleus gives most of it, ESR may see separate lines. In, Ga and Zn count as bonded to O within 2.65, 2.35 and 2.5 Å, and to H within 2.45, 2.2 and 2.25, and H to O within 1.3. Such a form is almost never the stable one, and many sites have none. Of about 2,100, 99% lay over the mean of the two neighbouring charges in HSE06, and a neutral H atom by 1.7 to 3.2 eV. In eight small radicals in r²SCAN, each element's largest principal values were on average within 3% of those of PySCF with all electrons. In another, whose spin lies in a p orbital of O, r²SCAN's isotropic part there was 50% too large, and HSE06's 4%. At a Zn with spin in its d shell, the core's term that is left out can exceed the isotropic coupling. In six defects' cells in r²SCAN, four k-points moved the largest isotropic coupling by at most 3%, though in three the gap closed, so a larger cell, which wasn't tried, might not hold the electron so. LAK's and HSE06's values are at r²SCAN's structure, and would differ at their own. No second code has repeated a film. Against the largest principal values at ten nuclei, of interstitial Zn in ZnSe, H in CaF₂, muonium in MgO and the radicals ZnH, GaO and InO, HSE06's median miss was 5%, with eight within 30%, which passes our bars of 15% and three quarters. r²SCAN's was 5%, and LAK's 6%. But the only Ga and In among them, in GaO and InO, were 46 and 68% too small in HSE06, 30 and 44% in r²SCAN, and 10 and 12% in LAK. We found no measured coupling of a vacancy, or in a film."], "members": [{"r²SCAN": 43.0, "LAK": 45.0, "HSE06": 39.0}, {"r²SCAN": 5.0, "LAK": 5.0, "HSE06": 3.0}]}]}